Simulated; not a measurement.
{"formula": "BaSiAs2", "space_group": "C2/c", "property": "spin–orbit splittings at the band edges", "method": {"name": "r²SCAN with spin–orbit coupling", "program": "dft", "known_error": "In our tests on 11 semiconductors with no atom heavier than tellurium, r²SCAN's split-off energies were typically 5% under the measured ones (in Carrier and Wei, arXiv:cond-mat/0403409), while its gaps are usually too narrow, and its spin splittings have had only one test against measurement (Sakano et al., arXiv:1205.3005)."}, "notes": ["The bands, and so the gap, were made self-consistent with spin–orbit coupling, with no atom moved.", "The crystal has an inversion, which with time reversal keeps every level twofold, so no band's spins are split."], "caution": "The crystal's structure or ground state is in some doubt; see the notes after the results.", "structure": {"cell": {"a": 10.766, "b": 10.767, "c": 15.131, "beta": 100.21}, "sites": [["Ba", "8f", 0.0358, 0.1869, 0.3966], ["Ba", "8f", 0.2159, 0.4367, 0.1121], ["Si", "8f", 0.1029, 0.1881, 0.6654], ["Si", "8f", 0.1455, 0.4369, 0.8332], ["As", "4e", 0, 0.4265, 0.25], ["As", "4e", 0, 0.9478, 0.25], ["As", "8f", 0.0465, 0.313, 0.93], ["As", "8f", 0.2053, 0.061, 0.5713], ["As", "8f", 0.2396, 0.1875, 0.251]], "relaxed_in": "r²SCAN+rVV10", "starting_structure": "a calculated one from the Alexandria database"}, "values": {"r²SCAN_gap_without_the_coupling_eV": 0.9, "r²SCAN_gap_with_the_coupling_eV": 0.88, "valence_top_at": "Γ", "conduction_bottom_at": "Γ", "valence_spin_splitting_meV": 0, "valence_spin_splitting_coefficient_α_eV_Å": 0, "conduction_spin_splitting_meV": 0, "conduction_spin_splitting_coefficient_α_eV_Å": 0}, "ground_state": {"method": "r²SCAN+rVV10", "program": "dft", "energy_above_hull_meV_per_atom": 0, "magnetic_order": "none"}, "notes_on_the_results": {"notes": ["Without the coupling, neither edge is a threefold level that lies clear of the other bands, so no split-off energy is given.", "The remaining notes are on the crystal's structure and ground state.", "At its size, the gap in r²SCAN+rVV10 is typically 20 to 40% too narrow, by our tests, and can be under half the real one."]}, "run_times": {"this_property": ["r²SCAN single point (32 atoms, 16 k-points): 22 s on 4 vCPUs (AMD EPYC).", "r²SCAN single point (32 atoms, 48 k-points): 19 s on 16 vCPUs (AMD EPYC).", "r²SCAN single point with band energies, 3 runs (32 atoms, 30 k-points): from 32 s (bands at 43 k-points) to 45 s (bands at 77 k-points) on 16 vCPUs (AMD EPYC), summing to 1.8 min.", "r²SCAN+SOC single point with band energies (32 atoms, 24 k-points, with a search for the band edges over many further k-points): 67 s on 16 vCPUs (AMD EPYC).", "Together these used 53 vCPU-minutes."]}}